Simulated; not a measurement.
{"formula": "CuGaSeS", "space_group": "I2_12_12_1", "property": "self-trapping of a carrier as a small polaron", "of": {"carrier": "hole"}, "method": {"name": "r²SCAN supercell at one k-point, searched from several distortions in PBEsol, with the carrier's self-interaction avoided by taking its energy from an orbital of the distorted, neutral cell and its forces from a run with a twentieth of it", "program": "VASP 6.6.1, with our DFT code for the permittivities", "known_error": "In 34 cases in oxides and halides, of which only three were free holes, it agreed with measurement on whether a carrier traps itself."}, "notes": ["A starting distortion around a single atom was calculated for Cu, Se and S, and for no other element.", "The remaining notes are on the crystal's structure and ground state.", "r²SCAN puts Cu's and Ag's filled d levels too high, so such a compound's gap is typically 0.6 to 1.1 eV too narrow, and can close."], "values": {"trapping_energy_eV": 0.0}, "structure": {"cell": {"a": 5.437, "b": 5.477, "c": 10.821}, "sites": [["Cu", "4c", 0, 0.25, 0.1101], ["Ga", "4c", 0, 0.25, 0.6216], ["Se", "4a", 0.7593, 0, 0.25], ["S", "4b", 0.25, 0.9949, 0]], "relaxed_in": "r²SCAN", "starting_structure": "a calculated one from the Materials Project"}, "ground_state": {"method": "r²SCAN", "program": "our DFT code", "energy_above_hull_meV_per_atom": 8, "magnetic_order": "none"}, "notes_on_the_results": {"notes": ["The supercell has 48 atoms, and its images lie 10.2 Å apart. In that cell, at one mean-value k-point, away from Γ, VASP relaxed seven starting distortions with PBEsol, in which none bound the hole, and then the likeliest of them with r²SCAN. In r²SCAN, at that k-point, the undistorted cell's highest filled orbital is 60% on Cu, 19% on Se and 16% on S, counting only what lies within spheres about the atoms.", "No self-trapped hole was found. From the likeliest starting structure it spread too far to count as localised in both functionals, even when the forces that it exerts on the atoms were artificially increased. So the trapping energy is given as 0. A large polaron, wider than the cell, isn't ruled out."]}, "run_times": {"this_property": ["Our DFT code, r²SCAN single point (8 atoms, 72 k-points): 7 s on 4 vCPUs (Intel Xeon 6975P-C).", "Our DFT code, r²SCAN DFPT Γ-point phonons, permittivity and Born charges with their ground state (8 atoms, 128 k-points, 10×10×10 k-mesh for the density and further k-points of its own for the field's response): 81 s on 16 vCPUs (AMD EPYC)."]}}